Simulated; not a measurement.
{"formula": "K2LaPuO4", "space_group": "P2/m", "property": "Bader charges", "method": {"name": "r²SCAN+U (U = 1 eV on Pu), with Bader's analysis of the density", "program": "our DFT code", "known_error": "In our tests on over 100 crystals, our DFT code's and VASP's mean charges of an element differed by 0.01 e in the median, and by about 0.3 e at most, in perchlorates, where our DFT code's match a calculation with all the electrons."}, "notes": ["A Bader charge is not an oxidation state: in a salt it's usually smaller, and in an alloy it also counts how the atoms share the space.", "Our own script averages the atoms' charges, and gives any maximum of the density on a bond between two like atoms of a non-metal or metalloid to those atoms.", "The values leave out spin–orbit coupling.", "The remaining notes are on the crystal's structure and ground state.", "With spin–orbit coupling a gap in r²SCAN+U is usually too narrow, so it needn't be nearer the real one than the gap without.", "r²SCAN+U can choose the wrong magnetic order, or give one to a crystal that really has none."], "caution": "The crystal's structure or ground state is in some doubt; see the notes after the results.", "values": {"mean_charges_e": {"K": 0.81, "La": 2.03, "Pu": 2.01, "O": -1.41}, "mean_basin_volumes_Å3": {"K": 19.7, "La": 19.2, "Pu": 19.2, "O": 16.6}}, "structure": {"cell": {"a": 6.359, "b": 3.654, "c": 6.569, "beta": 109.08}, "sites": [["K", "1a", 0, 0, 0], ["K", "1e", 0.5, 0.5, 0], ["La", "1f", 0, 0.5, 0.5], ["Pu", "1g", 0.5, 0, 0.5], ["O", "2m", 0.2363, 0, 0.6935], ["O", "2n", 0.2753, 0.5, 0.3091]], "relaxed_in": "r²SCAN+U (U = 1 eV on Pu)", "starting_structure": "a calculated one from the Alexandria database"}, "ground_state": {"method": "r²SCAN+U", "program": "our DFT code", "energy_above_hull_meV_per_atom": 2, "magnetic_order": "antiferromagnetic"}, "notes_on_the_results": {"notes": ["The remaining notes are on the crystal's structure and ground state.", "The ground state's moments on plutonium are the spins alone, without the orbital moments that spin–orbit coupling brings. The real moments on plutonium, and their order, may be quite different, or they may vanish."]}, "run_times": {"this_property": ["Our DFT code, r²SCAN+U single point with Bader charges (16 atoms, 120 k-points, spin-polarised): 32 s on 16 vCPUs (Intel Xeon)."]}}